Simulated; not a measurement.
{"formula": "Rb2SrThO4", "space_group": "P2/m", "property": "effective masses", "method": {"name": "r²SCAN without spin–orbit coupling or phonons, as the bare bands' conductivity masses, averaged over each edge's carriers at 300 K", "program": "The DFT code and BoltzTraP2 26.3.1", "known_error": "We have no test on the bands of thorium, whose masses depend strongly on the functional."}, "notes": ["A carrier's mass is the harmonic mean over directions.", "The distance to the next band is the least at one k-point, among the states within 0.1 eV of the edge.", "In reality an actinide's 5f bands are much changed by spin–orbit coupling and by correlation, which are left out, so the figures for any edge that is made of them are only a rough guide.", "Coordinates of k are in the reciprocal axes of the conventional cell.", "The remaining notes are on the crystal's structure and ground state.", "The gap in r²SCAN is typically 20 to 30% too narrow, by our tests.", "With spin–orbit coupling a gap in r²SCAN is usually too narrow, so it needn't be nearer the real one than the gap without."], "caution": "Some of these results are doubtful; see the notes after them.", "structure": {"cell": {"a": 6.417, "b": 3.723, "c": 6.887, "beta": 108.28}, "sites": [["Rb", "1a", 0, 0, 0], ["Rb", "1e", 0.5, 0.5, 0], ["Sr", "1f", 0, 0.5, 0.5], ["Th", "1g", 0.5, 0, 0.5], ["O", "2m", 0.2577, 0, 0.6813], ["O", "2n", 0.2925, 0.5, 0.3164]], "relaxed_in": "r²SCAN", "starting_structure": "a calculated one from the Alexandria database"}, "values": {"electron_mass_mₑ": 0.57, "electron_masses_by_direction_mₑ": {"along b": 0.48, "at 6° from the normal to the bc plane": 0.56, "at 6° from c": 0.7}, "electron_density_of_states_mass_mₑ": 0.56, "effective_density_of_conduction_states_at_300_K_per_cm3": 1e+19, "conduction_bottom_at": "Γ", "distance_to_the_next_conduction_band_eV": 0.12, "hole_mass_mₑ": 2.0, "hole_masses_by_direction_mₑ": {"at 6° from [10−1]": 0.79, "along [101]": 7.2, "along b": 8.2}, "hole_density_of_states_mass_mₑ": 3.7, "effective_density_of_valence_states_at_300_K_per_cm3": 1.8e+20, "valence_top_at": "Γ", "distance_to_the_next_valence_band_eV": 0.27}, "ground_state": {"method": "r²SCAN", "program": "dft", "energy_above_hull_meV_per_atom": 0, "magnetic_order": "none"}, "notes_on_the_results": {"notes": ["With spin–orbit coupling the valence top is at the zone-boundary point k = (0.5, 0.5, −0.5), so the holes' masses may differ from these."]}, "run_times": {"this_property": ["r²SCAN single point with band energies (8 atoms, 54 k-points, bands at 100 k-points): 11 s on 4 vCPUs (AMD EPYC).", "r²SCAN single point with band energies, 4 runs (8 atoms, 54 k-points): from 5 s (bands at 295 k-points) to 8 s (bands at 320 k-points) on 16 vCPUs, summing to 27 s.", "BoltzTraP2, band interpolation and Boltzmann transport (8 atoms, 5 bands, 619 irreducible k-points): 7 s on 4 vCPUs (Intel Xeon).", "Together these used 8.4 vCPU-minutes."]}}